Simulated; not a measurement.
{"formula": "HgAl2S4", "space_group": "I-4", "property": "Seebeck coefficient against doping and temperature", "of": {"carriers": "holes"}, "method": {"name": "Boltzmann equation at a constant relaxation time, on HSE06's bands with spin–orbit coupling, as our own script fitted them to its levels and r²SCAN's", "program": "The DFT code and BoltzTraP2 26.3.1", "known_error": "In our only tests with gaps over 1 eV in r²SCAN, on three oxides and TiCoSb, whose gaps reach 2.2 eV, it fell short of all 14 measured coefficients, typically by a third."}, "notes": ["BoltzTraP2 interpolated the bands from 342 k-points that symmetry leaves distinct, and misses further points near the edges by about 1 meV.", "Each mass is that of one parabolic band with as many holes and the same conductivity or Seebeck coefficient.", "The values without an axis are for grains of all orientations side by side.", "While one sign of carrier conducts, the coefficient depends on how the relaxation time changes with energy, and not on its length. The second set of values has scattering in proportion to the density of states, which in doped crystals missed measurements by more, nearly always falling short, and sometimes had the wrong sign.", "Doping only moves the Fermi level in the static crystal's bands, which is crude at 10²¹ per cm³. Phonon drag and polarons are left out, and whether the crystal can be so doped or so heated isn't calculated.", "The remaining notes are on the crystal's structure and ground state.", "The gap in r²SCAN is typically 20 to 30% too narrow, by our tests."], "caution": "Some of these results are doubtful; see the notes after them.", "structure": {"cell": {"a": 5.581, "c": 10.233}, "sites": [["Hg", "2a", 0, 0, 0], ["Al", "2b", 0, 0, 0.5], ["Al", "2c", 0, 0.5, 0.25], ["S", "8g", 0.2331, 0.2199, 0.6352]], "relaxed_in": "r²SCAN", "starting_structure": "a measured one from the Crystallography Open Database"}, "values": {"net_doping_per_cm3": [1e+18, 1e+19, 1e+20, 1e+21], "seebeck_coefficient_microvolt_per_K": {"300 K": [749, 551, 356, 174], "600 K": [814, 616, 417, 219], "900 K": [843, 644, 446, 247]}, "seebeck_coefficient_with_scattering_by_density_of_states_microvolt_per_K": {"300 K": [645, 448, 256, 105], "600 K": [770, 572, 375, 191], "900 K": [828, 630, 433, 240]}, "seebeck_coefficient_by_axis_microvolt_per_K": {"a": {"300 K": [745, 547, 352, 170], "600 K": [814, 616, 417, 220], "900 K": [845, 647, 449, 250]}, "c": {"300 K": [758, 560, 364, 182], "600 K": [814, 616, 417, 218], "900 K": [837, 639, 440, 240]}}, "conductivity_over_relaxation_time_1e18_per_ohm_m_s": {"300 K": [0.013, 0.13, 1.3, 12], "600 K": [0.0097, 0.097, 0.96, 9.1], "900 K": [0.0076, 0.076, 0.76, 7.2]}, "conductivity_over_relaxation_time_by_axis_1e18_per_ohm_m_s": {"a": {"300 K": [0.014, 0.14, 1.4, 13], "600 K": [0.0099, 0.099, 0.98, 9.2], "900 K": [0.0078, 0.078, 0.78, 7.4]}, "c": {"300 K": [0.012, 0.12, 1.2, 12], "600 K": [0.0093, 0.093, 0.93, 8.8], "900 K": [0.0073, 0.073, 0.72, 6.9]}}, "fermi_level_below_the_valence_band_top_eV": {"300 K": [-0.15, -0.09, -0.03, 0.04], "600 K": [-0.37, -0.25, -0.13, -0.01], "900 K": [-0.61, -0.43, -0.25, -0.07]}, "conductivity_mass_in_electron_masses": {"300 K": [2.1, 2.1, 2.1, 2.3], "600 K": [2.9, 2.9, 2.9, 3.1], "900 K": [3.7, 3.7, 3.7, 3.9]}, "seebeck_mass_in_electron_masses": {"300 K": [7.2, 7.3, 7.3, 7.6], "600 K": [6.0, 6.0, 6.0, 5.7], "900 K": [5.0, 5.0, 5.0, 4.8]}, "highest_power_factor_over_relaxation_time_1e10_W_per_m_K2_s": {"300 K": 37, "600 K": 44, "900 K": 44}, "doping_at_that_power_factor_per_cm3": {"300 K": 1e+21, "600 K": 1e+21, "900 K": 1e+21}, "seebeck_coefficient_at_that_power_factor_microvolt_per_K": {"300 K": 174, "600 K": 219, "900 K": 247}, "gap_of_these_bands_eV": 3.12}, "ground_state": {"method": "r²SCAN", "program": "dft", "energy_above_hull_meV_per_atom": 0, "magnetic_order": "none"}, "notes_on_the_results": {"notes": ["The bands are r²SCAN's, corrected by a fit to HSE06's own levels at 56 k-points. Near the edges the fit misses a point that is left out of it by about 3 meV, on average.", "The bands have a gap of 3.12 eV, against a gap of 2.48 eV in r²SCAN with spin–orbit coupling.", "Within 0.3 eV of their top, the valence bands have maxima at a point near k = (0.1, 0.6, 0) (4 valleys, in one spin–orbit branch), at a point near k = (0.11, 0.58, 0) (4 valleys, in one spin–orbit branch, 0.02 eV lower), at Γ (one valley, 0.09 eV lower), at Γ (one valley, 0.16 eV lower) and further off at other points. Here k is in the reciprocal axes of the conventional cell. Valleys with a barrier of under 15 meV between them count as one. Where the coupling parts the spins, a valley that is named for a point may lie beside it.", "The highest power factor is sought among the dopings of 10¹⁷ to 10²¹ per cm³ that give the coefficient the carriers' own sign, and leave the Fermi level within 0.5 eV of the gap. At 300, 600 and 900 K it is still rising at one of those limits."]}, "run_times": {"this_property": ["r²SCAN+SOC single point with band energies, 4 runs (7 atoms, 4×4×4 k-mesh): from 5 s (bands at 24 k-points) to 19 s (bands at 223 k-points) on 16 vCPUs (AMD EPYC), summing to 41 s.", "r²SCAN+SOC single point with band energies, 2 runs (7 atoms, 4×4×4 k-mesh): 10 s (bands at 8 k-points) and 16 s (bands at 16 k-points) on 4 vCPUs (AMD EPYC).", "Gaussian-process model of a hybrid's correction to the bands, 3 runs: 2 to 3 s each on 4 vCPUs (AMD EPYC), summing to 7 s.", "HSE06+SOC single point with band energies, 2 runs (7 atoms, 32 k-points, light settings): 50 s (bands at 20 k-points) and 79 s (bands at 28 k-points) on 16 vCPUs (AMD EPYC).", "BoltzTraP2, band interpolation and Boltzmann transport (7 atoms, 12 bands, 342 irreducible k-points): 7 s on 4 vCPUs (AMD EPYC).", "BoltzTraP2, band interpolation and search for valleys (7 atoms, 12 bands, 342 irreducible k-points): 5 s on 4 vCPUs (AMD EPYC).", "Together these used 48 vCPU-minutes."]}}